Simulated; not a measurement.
{"formula": "BaHf2CuAs4", "space_group": "Cmcm", "property": "relaxed structure and formation energy", "method": {"name": "r²SCAN", "program": "dft", "known_error": "On compounds other than oxides and halides in our tests, it missed measured formation enthalpies by 0.06 eV per atom and volumes by 1.6% on average. Its competing phases and elements may have used any of our builds. Put on one zero, their energies agreed within 0.13 meV per atom in nine of ten, but about one magnetic run in fifty ended in another state."}, "notes": ["A learned potential took the relaxation's first steps, and DFT finished it. No distortion of lower symmetry was looked for, except any that an order of spins or orbitals brings, so the crystal may be unstable against one.", "The values with spin–orbit coupling rest on a further run, with no atom moved. All the others leave it out.", "The hull is built from a list of measured and predicted phases of these elements, in the same method. Most of those were relaxed by a learned potential and then loosely by DFT, which in a few left the potential's cell as it was.", "In our tests the cohesive energies of 22 transition metals missed by 0.4 eV per atom on average, and a compound carries its elements' errors in proportion.", "The states at the Fermi level are averaged over about 0.1 eV.", "A label such as As1 counts that element's sites, in the structure's order.", "Our list of phases has no other structure of this formula, so none was compared."], "structure": {"cell": {"a": 3.948, "b": 13.672, "c": 13.532}, "sites": [["Ba", "4c", 0, 0.1158, 0.25], ["Hf", "8f", 0, 0.3727, 0.0622], ["Cu", "4c", 0, 0.8398, 0.25], ["As", "4a", 0, 0, 0], ["As", "4c", 0, 0.4348, 0.25], ["As", "8f", 0, 0.2577, 0.6038]], "relaxed_in": "r²SCAN", "before_relaxation": {"source": "a calculated one from the Alexandria database", "space_group": "Cmcm", "cell": {"a": 3.966, "b": 13.778, "c": 13.58}, "sites": [["Ba", "4c", 0, 0.1183, 0.25], ["Hf", "8f", 0, 0.3749, 0.0632], ["Cu", "4c", 0, 0.8404, 0.25], ["As", "4a", 0, 0, 0], ["As", "4c", 0, 0.4375, 0.25], ["As", "8f", 0, 0.257, 0.6019]]}}, "values": {"formation_energy_eV_per_atom": -0.956, "energy_above_hull_meV_per_atom": 4, "cohesive_energy_eV_per_atom": 4.72, "band_gap_eV": 0.0, "states_at_fermi_level_per_eV_per_atom": 0.31, "unenhanced_sommerfeld_coefficient_mJ_per_K2_per_mol_of_atoms": 0.72, "density_g_per_cm3": 7.8, "volume_Å3_per_atom": 22.83, "magnetic_order": "none", "formation_energy_with_spin_orbit_eV_per_atom": -0.956, "band_gap_with_spin_orbit_eV": 0.0, "states_at_fermi_level_with_spin_orbit_per_eV_per_atom": 0.3, "dimensions_of_bonding": 3, "is_polar": false, "nearest_neighbours_Å": {"Cu–As": 2.36, "Hf–As": 2.68, "Ba–As": 3.17}, "neighbours": {"Ba": "8 As (2 at 3.17, 4 at 3.29 and 2 at 3.74 Å) and 2 Cu at 3.64 Å [1 more As at 4.36 Å]", "Hf": "6 As at 2.68 to 2.76 Å and 2 Cu at 3.25 Å [HfAs₆ octahedron, angles 78 to 96°]", "Cu": "4 As (2 at 2.36 and 2 at 2.39 Å) and 4 Hf at 3.25 Å [CuAs₄ tetrahedron]", "As1": "4 Hf at 2.76 Å and 2 Ba at 3.74 Å", "As2": "2 Cu at 2.36 Å (113° apart), 2 Hf at 2.68 Å and 2 Ba at 3.17 Å", "As3": "1 Cu at 2.39 Å, 3 Hf (2 at 2.72 and 1 at 2.74 Å) and 2 Ba at 3.29 Å"}, "shortest_distances_of_other_pairs_Å": {"Hf–Hf": 3.87, "Ba–Ba": 3.95, "Cu–Cu": 3.95}, "lowest_mixture_of_other_formulas": [{"formula": "Ba2Cu3As4", "space_group": "Ibam", "share_of_atoms": 0.375, "formation_energy_eV_per_atom": -0.692, "structure_is_by_analogy": true}, {"formula": "HfAs", "space_group": "P6_3/mmc", "share_of_atoms": 0.333, "formation_energy_eV_per_atom": -1.151, "structure_is_from": "the Materials Project"}, {"formula": "BaHfAs2", "space_group": "R-3m", "share_of_atoms": 0.167, "formation_energy_eV_per_atom": -1.274, "structure_is_from": "Alexandria"}, {"formula": "HfAs2", "space_group": "Pnma", "share_of_atoms": 0.125, "formation_energy_eV_per_atom": -0.842, "structure_is_from": "the Materials Project"}], "energy_above_that_mixture_meV_per_atom": 4}, "notes_on_the_results": {"notes": ["Through its 8 As, Ba shares faces with 2 Ba, edges with 10 Hf and 3 Cu, and corners with 2 Ba, 4 Hf and 2 Cu. Through its 6 As, Hf shares edges with 5 Ba, 5 Hf and 2 Cu, and corners with 2 Ba, 3 Hf (Hf–As–Hf 143 to 180°) and 1 Cu. Through its 4 As, Cu shares edges with 3 Ba and 4 Hf, and corners with 2 Ba, 2 Hf and 2 Cu (Cu–As–Cu 113°).", "The formation energy is relative to bcc Ba, hcp Hf, fcc Cu and black As (not its usual form).", "No lower state came from starting with parallel spins."]}, "run_times": {"relaxation_and_ground_state": ["The learned potential PET-MAD, first guess at the structure, which DFT may not use (16 atoms): 12 s on 4 vCPUs (Intel Xeon).", "r²SCAN single point, 2 runs (16 atoms): 27 s (96 k-points, light settings) and 29 s (24 k-points, spin-polarised) on 4 vCPUs (Intel Xeon).", "r²SCAN single point, 3 runs (16 atoms): from 7 s (96 k-points, spin-polarised, light settings) to 16 s (240 k-points) on 16 vCPUs, summing to 32 s.", "r²SCAN relaxation (16 atoms, 96 k-points, 5 steps): 11 s on 16 vCPUs (AMD EPYC).", "r²SCAN single point with band energies (16 atoms, 180 k-points, bands at 124 k-points): 18 s on 16 vCPUs (AMD EPYC).", "r²SCAN single point with density of states (16 atoms, 96 k-points, 768-point k-mesh for the density of states): 46 s on 16 vCPUs (Intel Xeon).", "r²SCAN+SOC single point with density of states (16 atoms, 96 k-points, 768-point k-mesh for the density of states): 57 s on 16 vCPUs (AMD EPYC).", "Together these used 48 vCPU-minutes."]}}